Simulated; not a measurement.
{"conductor": "Ir (fcc)", "space_group": "Fm-3m (225)", "shape": "a free-standing (111) film", "atoms_in_the_bare_cut's_repeat": "Ir8", "cover_on_the_upper_face": "O", "nominal_thickness_nm_at_r²SCAN's_lattice": 1.78, "series": ["The (111) films of Ir (fcc), with O on the upper face", "Covers on the 1.78 nm (111) film of Ir (fcc)"], "about": "The ballistic conductance counts the channels that are open along the current, with the atoms at rest. It's the most that this perfect periodic structure could pass, with ideal contacts, and isn't a resistivity: a real line conducts far less once it's longer than a mean free path, and roughness can scatter its surface's states most.", "method": "Plane-wave PAW DFT in VASP, in r²SCAN, PBEsol, RPBE and PBEsol+SOC, at 450 eV, with the datasets O and Ir, about 13 Å of vacuum and no dipole correction. The structure is r²SCAN's, and in PBEsol and RPBE it's scaled evenly to that method's own bulk volume, without being relaxed again. PBEsol+SOC adds spin–orbit coupling to PBEsol's converged potential, without further self-consistency. The self-consistent run, which gives the work function, has a Gaussian smearing of 0.06 eV, and k-points that span 60 Å or more. In its fixed potential we took the bands and their slopes at 170 k-points in r²SCAN. Our own script then continued each level linearly across its cell of that mesh, found the chemical potential at 300 K, and averaged the number of open channels over the electrons' energies. The bulk's values are calculated likewise, along the same direction. The nominal thickness is that of a layer that holds the conductor's atoms at the bulk's mean volume for an atom. The adsorption energy is over the bare film and half of a molecule of O2, at 0 K and with no zero-point energy, so a negative one binds. 1 fΩ m² is 10⁻¹⁵ Ω m², and one quantum is 77.5 µS.", "structure_found_by": "It's a flat cut through the crystal. It keeps r²SCAN's bulk lattice along its plane, in the shortest repeat. PBEsol relaxed all its atoms, both as cut and from a shaken start with no symmetry. The shaken one ended no lower, to within 5 meV, so r²SCAN then relaxed the other. Longer repeats and other packings weren't searched, so it needn't be the lowest form, and a real film might reconstruct or break up. One O atom in each 2 of those repeats was then set on the upper face at 6 places in turn, and the whole film was shaken and relaxed in PBEsol. Those ended up to 0.26 eV apart, and r²SCAN relaxed the lowest, in any symmetry that it nearly had and that cost it no energy. It did the same for the next that was over 0.02 eV higher, and this is the lower of the two. Other coverages, other orders and starts beneath the face weren't tried. The cover has one atom in every 2 repeats of the bare film, or 7.8 per nm². It's perfectly ordered, so it changes the bands but scatters nothing. Its atoms lie 2.7 Å apart, in rows that are 4.7 Å apart and run at 60° to [10-1] and 30° to [1-21]. r²SCAN's relaxation has 0.1 eV of smearing, and k-points that span 40 Å or more. With those it also tried a start with parallel moments and one with mixed signs. No moment of 0.1 μB stayed that lowers the cell by 3 meV, so the final runs start with no spin.", "tests": "Our sums gave free electrons' exact conductance within 1% in one, two and three dimensions, but they can miscount at a node or a small gap, usually upwards, unless the mesh there is very fine. Several metals' bulk conductances are within about 1% of those that a second code, our DFT code, gave by another method, and CoSi's and CuAl2's within 3%. A finer mesh moved most tested bulks' by at most about 1%. In seven films, of Cu, Ru, Mo, NiAl, MoP, CoSi and NbAs, a cutoff of 600 eV, 5 Å more vacuum, denser k-points or a finer mesh for the bands moved r²SCAN's conductance by at most 1.1%, its excess energy by 0.4% and its work function by 0.03 eV (0.7%). ", "lab_check": "The conductance hasn't been checked against measurements. The work functions missed our check, on 24 clean faces of ten elements, in films of 1.5 nm or more, against Derry, Kern and Worth's recommended values (as arXiv:1902.07811 quotes them). On average r²SCAN's were 0.28 eV (5.9%) off, PBEsol's 0.20 eV (4.2%) and RPBE's 0.41 eV (8.7%), mostly too low, where our mark was 5%. Their changes between faces were 38 to 43% off, against a mark of 35%, though about 89% had the right sign.", "results": {"r²SCAN": {"ballistic_conductance_along": {"[10-1]": {"in_quanta_of_2e2_over_h_per_nm_of_width": 32.0, "per_area_of_the_cross_section_per_fOhm_m2": 1.39, "the_bulk's_per_fOhm_m2": 2.01, "over_the_bulk's": 0.694, "over_the_bare_film's": 0.801, "quanta_with_the_chemical_potential_shifted_by_eV": {"-0.2": 33.2, "-0.1": 32.0, "+0.1": 31.8, "+0.2": 31.0}, "conductivity_over_the_bulk's_if_all_states_had_one_lifetime": 0.488}, "[1-21]": {"in_quanta_of_2e2_over_h_per_nm_of_width": 32.9, "per_area_of_the_cross_section_per_fOhm_m2": 1.43, "the_bulk's_per_fOhm_m2": 1.99, "over_the_bulk's": 0.721, "over_the_bare_film's": 0.852, "quanta_with_the_chemical_potential_shifted_by_eV": {"-0.2": 34.1, "-0.1": 33.1, "+0.1": 32.9, "+0.2": 32.9}, "conductivity_over_the_bulk's_if_all_states_had_one_lifetime": 0.54}}, "density_of_states_at_the_chemical_potential_per_eV_and_atom_of_the_conductor": 1.04, "the_bulk's_density_of_states": 0.876, "mean_of_the_two_faces'_work_functions_eV": 5.83, "adsorption_energy_eV_per_atom": -1.68}, "PBEsol": {"lengths_scaled_by": 0.9951, "ballistic_conductance_along": {"[10-1]": {"in_quanta_of_2e2_over_h_per_nm_of_width": 31.5, "per_area_of_the_cross_section_per_fOhm_m2": 1.38, "the_bulk's_per_fOhm_m2": 2.04, "over_the_bulk's": 0.675, "over_the_bare_film's": 0.794, "quanta_with_the_chemical_potential_shifted_by_eV": {"-0.2": 33.1, "-0.1": 32.2, "+0.1": 31.6, "+0.2": 31.3}, "conductivity_over_the_bulk's_if_all_states_had_one_lifetime": 0.468}, "[1-21]": {"in_quanta_of_2e2_over_h_per_nm_of_width": 32.7, "per_area_of_the_cross_section_per_fOhm_m2": 1.43, "the_bulk's_per_fOhm_m2": 2.02, "over_the_bulk's": 0.708, "over_the_bare_film's": 0.855, "quanta_with_the_chemical_potential_shifted_by_eV": {"-0.2": 33.9, "-0.1": 33.2, "+0.1": 33.0, "+0.2": 33.3}, "conductivity_over_the_bulk's_if_all_states_had_one_lifetime": 0.522}}, "density_of_states_at_the_chemical_potential_per_eV_and_atom_of_the_conductor": 1.04, "the_bulk's_density_of_states": 0.895, "mean_of_the_two_faces'_work_functions_eV": 5.8, "adsorption_energy_eV_per_atom": -1.79}, "RPBE": {"lengths_scaled_by": 1.0091, "ballistic_conductance_along": {"[10-1]": {"in_quanta_of_2e2_over_h_per_nm_of_width": 31.5, "per_area_of_the_cross_section_per_fOhm_m2": 1.36, "the_bulk's_per_fOhm_m2": 1.99, "over_the_bulk's": 0.681, "over_the_bare_film's": 0.802, "quanta_with_the_chemical_potential_shifted_by_eV": {"-0.2": 32.8, "-0.1": 32.0, "+0.1": 31.4, "+0.2": 31.0}, "conductivity_over_the_bulk's_if_all_states_had_one_lifetime": 0.474}, "[1-21]": {"in_quanta_of_2e2_over_h_per_nm_of_width": 32.6, "per_area_of_the_cross_section_per_fOhm_m2": 1.41, "the_bulk's_per_fOhm_m2": 1.98, "over_the_bulk's": 0.712, "over_the_bare_film's": 0.858, "quanta_with_the_chemical_potential_shifted_by_eV": {"-0.2": 33.6, "-0.1": 33.1, "+0.1": 32.8, "+0.2": 32.9}, "conductivity_over_the_bulk's_if_all_states_had_one_lifetime": 0.525}}, "density_of_states_at_the_chemical_potential_per_eV_and_atom_of_the_conductor": 1.13, "the_bulk's_density_of_states": 0.967, "mean_of_the_two_faces'_work_functions_eV": 5.6, "adsorption_energy_eV_per_atom": -1.3}, "PBEsol+SOC": {"lengths_scaled_by": 0.9951, "ballistic_conductance_along": {"[10-1]": {"in_quanta_of_2e2_over_h_per_nm_of_width": 29.0, "per_area_of_the_cross_section_per_fOhm_m2": 1.27, "the_bulk's_per_fOhm_m2": 1.94, "over_the_bulk's": 0.653, "over_the_bare_film's": 0.768, "quanta_with_the_chemical_potential_shifted_by_eV": {"-0.2": 29.9, "-0.1": 29.4, "+0.1": 28.6, "+0.2": 28.5}, "conductivity_over_the_bulk's_if_all_states_had_one_lifetime": 0.44}, "[1-21]": {"in_quanta_of_2e2_over_h_per_nm_of_width": 31.2, "per_area_of_the_cross_section_per_fOhm_m2": 1.37, "the_bulk's_per_fOhm_m2": 1.92, "over_the_bulk's": 0.711, "over_the_bare_film's": 0.859, "quanta_with_the_chemical_potential_shifted_by_eV": {"-0.2": 32.0, "-0.1": 31.3, "+0.1": 30.5, "+0.2": 30.7}, "conductivity_over_the_bulk's_if_all_states_had_one_lifetime": 0.52}}, "density_of_states_at_the_chemical_potential_per_eV_and_atom_of_the_conductor": 1.01, "the_bulk's_density_of_states": 0.91}}, "agreement_on_the_conductance_per_area": {"[10-1]": {"range_across_methods_as_percent_of_their_mean": 9, "it_is": "below the bulk's in every method"}, "[1-21]": {"range_across_methods_as_percent_of_their_mean": 5, "it_is": "below the bulk's in every method"}}, "inside_the_film": {"about": "In r²SCAN. The shares of the conductance along [10-1] weigh each state by its projections on the atoms' spheres, which favour d orbitals.", "layers": 8, "spacings_of_the_top_layers_in_the_bulk_and_here_A": [[2.224, 2.258], [2.224, 2.208], [2.224, 2.23]], "the_cover": {"atoms_per_nm2": 7.8, "height_over_the_conductor's_highest_atom_A": 1.23, "bonds_within_1.25_times_its_shortest_A": {"Ir": [2.02, 2.04, 2.04]}, "percent_of_the_conductance": 0.9}, "percent_of_the_conductance_by_layer_from_the_top": [["Ir2", 11.3], ["Ir2", 12.3], ["Ir2", 11.5], ["Ir2", 11.4], ["Ir2", 12.1], ["Ir2", 11.1], ["Ir2", 13.6], ["Ir2", 15.7]]}, "structure_in_r²SCAN": {"repeat_A": [[4.086, 2.3591, 0.0], [-1.362, 2.3591, 0.0]], "currents'_directions": {"[10-1]": [1.0, 0.0, 0.0], "[1-21]": [0.0, -1.0, 0.0]}, "atoms_A": [["Ir", 1.353, 0.832, 7.572], ["Ir", -0.007, 0.047, 9.748], ["Ir", 2.716, 1.619, 11.96], ["Ir", 1.349, 0.83, 14.188], ["Ir", -0.007, 0.047, 16.414], ["Ir", 2.728, 1.626, 18.642], ["Ir", 1.361, 0.836, 20.886], ["Ir", -0.027, 0.035, 23.073], ["Ir", 2.716, 3.191, 7.572], ["Ir", 1.354, 2.405, 9.745], ["Ir", 4.08, 3.979, 11.959], ["Ir", 2.715, 3.191, 14.192], ["Ir", 1.351, 2.404, 16.414], ["Ir", 4.087, 3.983, 18.647], ["Ir", 2.727, 3.198, 20.818], ["Ir", 1.262, 2.352, 23.149], ["O", 2.724, 1.624, 24.376]]}, "run_times": ["r²SCAN relaxation of a bulk crystal, in VASP, 2 runs (1 atoms): 13 to 29 s each on 16 vCPUs (AMD EPYC).", "r²SCAN bands of a bulk crystal, in VASP (1 atoms): 200 s on 16 vCPUs (AMD EPYC).", "PBEsol relaxation of a bulk crystal, in VASP, 2 runs (1 atoms): 6 to 26 s each on 16 vCPUs (AMD EPYC).", "PBEsol bands of a bulk crystal, in VASP (1 atoms): 95 s on 16 vCPUs (AMD EPYC).", "RPBE relaxation of a bulk crystal, in VASP, 2 runs (1 atoms): 7 to 15 s each on 16 vCPUs (AMD EPYC).", "RPBE bands of a bulk crystal, in VASP (1 atoms): 379 s on 16 vCPUs (AMD EPYC).", "PBEsol bands with spin–orbit coupling of a bulk crystal, in VASP (1 atoms): 740 s on 16 vCPUs (AMD EPYC).", "PBEsol relaxation of a film, in VASP, 10 runs (8 to 17 atoms): 118 to 3,092 s each on 16 vCPUs (AMD EPYC, Intel Xeon).", "r²SCAN relaxation of a film, in VASP, 3 runs (8 to 17 atoms): 187 to 3,025 s each on 16 vCPUs (AMD EPYC, Intel Xeon).", "r²SCAN single point of a film, in VASP, 7 runs (8 to 17 atoms): 377 to 2,344 s each on 16 vCPUs (AMD EPYC, Intel Xeon).", "r²SCAN bands of a film, in VASP, 2 runs (8 to 17 atoms): 415 to 4,352 s each on 16 vCPUs (AMD EPYC).", "r²SCAN single point of a bulk crystal, in VASP (1 atoms): 42 s on 16 vCPUs (AMD EPYC).", "PBEsol bands of a film, in VASP, 2 runs (8 to 17 atoms): 267 to 1,160 s each on 16 vCPUs (AMD EPYC).", "PBEsol single point of a bulk crystal, in VASP (1 atoms): 28 s on 16 vCPUs (Intel Xeon).", "RPBE bands of a film, in VASP, 2 runs (8 to 17 atoms): 321 to 1,023 s each on 16 vCPUs (AMD EPYC).", "RPBE single point of a bulk crystal, in VASP (1 atoms): 20 s on 16 vCPUs (Intel Xeon).", "PBEsol bands with spin–orbit coupling of a film, in VASP, 2 runs (8 to 17 atoms): 504 to 4,399 s each on 16 vCPUs (AMD EPYC, Intel Xeon).", "PBEsol relaxation of a film, in VASP, which ended unfinished (17 atoms): 3,392 s on 16 vCPUs (Intel Xeon).", "r²SCAN relaxation of a molecule, in VASP, 2 runs (2 atoms): 24 to 63 s each on 16 vCPUs (AMD EPYC).", "r²SCAN single point of a molecule, in VASP (2 atoms): 34 s on 16 vCPUs (AMD EPYC).", "PBEsol single point of a film, in VASP (8 atoms): 113 s on 16 vCPUs (AMD EPYC).", "PBEsol relaxation of a molecule, in VASP, 2 runs (2 atoms): 14 to 30 s each on 16 vCPUs (AMD EPYC).", "PBEsol single point of a molecule, in VASP (2 atoms): 14 s on 16 vCPUs (AMD EPYC).", "RPBE single point of a film, in VASP (8 atoms): 153 s on 16 vCPUs (AMD EPYC).", "RPBE relaxation of a molecule, in VASP, 2 runs (2 atoms): 17 to 28 s each on 16 vCPUs (AMD EPYC).", "RPBE single point of a molecule, in VASP (2 atoms): 13 s on 16 vCPUs (AMD EPYC)."]}